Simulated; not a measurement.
{"step": "SiH2I* → SiH2* + I*", "face": "HfSi(210)", "about": "Part of a network of reactions for the thermal atomic layer deposition of HfSi on itself. The slab was cut from the crystal at rev-vdW-DF2's lattice (a = 6.878, b = 3.778, c = 5.234 Å), and is 6.0 Å thick, with its lowest 42% of atoms held and Si outermost. In rev-vdW-DF2 it had the lowest surface energy of 39 endings of 9 low-index faces that aren't polar, each in its smallest cell, at chemical potentials midway between those of the film's equilibria with its two neighbouring solids. In rev-vdW-DF2's tests of this slab with Cl, CO and an adatom, a finer k-mesh than the energies' moved an energy of adsorption by up to 0.004 eV (0.2%), a wider cell (where the site was the same) by 0.009 eV (0.5%), and more held layers by 0.07 eV (4.1%), where the percentages are of those energies' mean size.", "method": "Plane-wave PAW DFT in our DFT code. rev-vdW-DF2 made the structures and vibrations, from starts that learned potentials proposed, and r²SCAN+rVV10, optB88-vdW and RPBE are single points on those structures. optB88-vdW is close kin to rev-vdW-DF2, so their agreement shows little, and RPBE has no dispersion, so it binds large fragments too weakly. A star marks what is adsorbed. Each fragment is alone in its cell on a clean face, where a film that grows is crowded and rough. Energies are electronic, with no zero-point energy unless they say so. The slab is Hf24Si24, with its lowest 20 atoms held, in a cell of 1.07 nm² by 22.5 Å, with a dipole correction. Its k-mesh is 2×2 shifted for structures and 3×3 for energies, which are extrapolated from a Gaussian smearing of 0.2 eV. Each energy had a search for lower electronic states. rev-vdW-DF2's also tested for a magnet, and the other methods have spin only where it found one. Wavenumbers are with the slab held still, so by the reduced mass the stretch of a bond to one of its atoms is too low, by up to about half where that atom is much the lighter. Reactants and products are each at their lowest found, and apart, from runs that aren't among those timed here. Atoms count as bonded within 1.22 times the sum of their covalent radii plus 0.1 Å, and hollows of different stacking aren't told apart.", "search": "The learned potential PET-MAD began 18 scans and 40 guesses with the bonds half made, and refined the lowest, which it also tried at 24 other places. Another learned potential climbed from 32 copies of the lowest tops. A second search began from a low pose of SiH2I* that DFT had relaxed, and DFT also tried pulling that apart. DFT tried 5 of the lowest paths, and a lower one may exist. Moves between sites and conformers are taken to be faster than the step. One calculator jumped between all these structures, which is the likely cause of any warning on its trajectory's energy.", "known_errors": ["Against 15 barriers of small molecules on Ru, Rh, Ir and NiAl, derived from measurements (three are those of functionals that match molecular beams, one of them RPBE), the mean absolute error was 0.41 eV (46% of the mean size) in rev-vdW-DF2, 0.50 (55%) in r²SCAN+rVV10, 0.35 (39%) in optB88-vdW and 0.16 (18%) in RPBE. On average rev-vdW-DF2 put the 7 from the gas 0.56 eV (77%) too low, the 5 splittings on the surface 0.29 eV (31%) too low and the 3 recombinations 0.28 eV (22%) too high. In rev-vdW-DF2, 29 differences between them of over 0.2 eV (0.87 on average) were 58% off, and 86% had the right sign. So rev-vdW-DF2 missed our pass mark (0.2 eV and 25%, with differences under 50% off and 85% right in sign). RPBE met it. Trends between faces are barely tested. No measured case had a halogen, a precursor or a large ligand, or was on Mo or a silicide.", "A random 162 steps were searched again on PET-MAD alone, about three times as hard and from another seed. In rev-vdW-DF2 its top was over 0.1 eV lower (about 14% of a typical barrier) in 24, and that much higher in 11. Only 10 of the lower ones were converged saddles that lead to the products, and those were at most 0.5 eV lower.", "As a test of the program alone, VASP made r²SCAN+rVV10 single points on the same structures for 1099 steps of smaller fragments without spin. Its barriers differed from our DFT code's by a mean 0.004 eV (0.6% of their mean size), and by at most 0.03."], "outcome": "The top is a saddle that was converged on DFT's forces, with a negative curvature along its mode. DFT relaxations from its two sides gave the structures before and after it. Those could stop at 0.05 eV/Å, so either may be a shelf and no true minimum.", "top_above_the_reactants_eV": {"rev-vdW-DF2": 0.0, "r²SCAN+rVV10": 0.0, "optB88-vdW": 0.0, "RPBE": 0.0, "range": "0.00 eV, of values near zero (0.00 eV without RPBE)"}, "reaction_energy_eV": {"rev-vdW-DF2": -0.23, "r²SCAN+rVV10": -0.27, "optB88-vdW": -0.26, "RPBE": -0.3, "range": "0.07 eV, 26% of their mean size (0.04 eV without RPBE)", "signs": "agree"}, "rates": {"about": "By transition-state theory, at kT/h over the highest in free energy of the top and the two sides, with no tunnelling, diffusion or count of equivalent paths. Where two fragments meet, a constant is per site, and is to be multiplied by both coverages. The adsorbate's atoms vibrate harmonically on a rigid slab, with imaginary modes and those under 50 cm⁻¹ raised to that, which understates the entropy of what is loosely bound.", "°C": [200, 300, 400], "forward": {"rev-vdW-DF2_zero_point_change_to_the_top_eV": -0.01, "rev-vdW-DF2_prefactor_over_the_top_at_300_°C_per_s": "2.4e+12", "log10_rate_constant_per_s": {"rev-vdW-DF2": [12.4, 12.4, 12.4], "r²SCAN+rVV10": [12.4, 12.4, 12.4], "optB88-vdW": [12.5, 12.5, 12.5], "RPBE": [12.4, 12.4, 12.4], "range": [0.1, 0.1, 0.1], "range_without_RPBE": [0.1, 0.1, 0.1]}}, "backward": {"rev-vdW-DF2_zero_point_change_to_the_top_eV": -0.01, "rev-vdW-DF2_prefactor_over_the_top_at_300_°C_per_s": "4.0e+12", "log10_rate_constant_per_s": {"rev-vdW-DF2": [10.2, 10.7, 11.0], "r²SCAN+rVV10": [9.8, 10.3, 10.7], "optB88-vdW": [10.0, 10.4, 10.8], "RPBE": [9.5, 10.0, 10.4], "range": [0.7, 0.7, 0.6], "range_without_RPBE": [0.4, 0.4, 0.3]}}}, "in_rev-vdW-DF2": {"apart": {"SiH2I*": "Si to 2 Hf and 1 Si; H to 1 Hf; I to 1 Hf", "I*": "I to 1 Hf", "SiH2*": "Si to 2 Hf and 1 Si; H to 1 Hf"}, "along_the_path": {"before": {"eV_against_the_top_on_the_structures_mesh": 0.0, "parting_Si1–I4_Å": 2.81, "bonded": "Si to 2 Hf and 1 Si; H to 1 Hf; I to 1 Hf"}, "top": {"eV_against_the_top_on_the_structures_mesh": 0.0, "parting_Si1–I4_Å": 3.03, "bonded": "Si to 2 Hf and 1 Si; H to 1 Hf; I to 1 Hf"}, "after": {"eV_against_the_top_on_the_structures_mesh": -0.07, "parting_Si1–I4_Å": 4.03, "bonded": "Si to 2 Hf and 1 Si; H to 1 Hf; I to 1 Hf"}}, "at_the_top": {"bonds_to_the_slab_Å": {"Si1–Hf(s)": [2.61, 2.92], "Si1–Si(s)": [2.68], "H2–Hf(s)": [2.08], "I4–Hf(s)": [2.91]}, "own_bonds_Å": {"Si1–H2": 1.61, "Si1–H3": 1.5, "Si1–I4": 3.03}, "bader_charge_e": -0.76, "bader_charges_e": {"Si1": 1.01, "H2": -0.66, "H3": -0.62, "I4": -0.5}, "work_function_eV": {"clean": 4.4, "with_it": 4.76}, "d_band_centre_of_the_bonded_atoms_when_clean_eV": 1.4, "largest_move_of_a_slab_atom_Å": 0.22, "wavenumbers_cm-1": "46i 37 59 113 176 271 462 527 643 1154 1531 2086", "structure_Å": "Si1 0.00 0.00 1.51; H2 -0.71 -1.45 1.57; H3 0.62 -0.08 2.88; I4 -2.52 1.36 2.50; Hf(s) 0.26 1.02 -0.87; Hf(s) -0.39 -2.23 -0.33; Si(s) 1.96 -0.99 -0.02; Hf(s) -2.75 2.35 -0.22"}}, "run_times": ["a search for a fragment's poses with the learned potential PET-MAD (52 atoms): 124 s on 16 vCPUs (AMD EPYC).", "a search for a step's saddles with the learned potential PET-MAD, 2 runs (52 atoms): 306 to 514 s each on 16 vCPUs (Intel Xeon).", "rev-vdW-DF2 search for a saddle and its ends in our DFT code, with the learned potential PET-MAD choosing the steps, 4 runs (52 atoms): 292 to 948 s each on 16 vCPUs (AMD EPYC, Intel Xeon).", "rev-vdW-DF2 relaxation of a slab in our DFT code (48 atoms): 69 s on 16 vCPUs (Intel Xeon).", "rev-vdW-DF2 single point on a slab in our DFT code, with a search for lower electronic states, 3 runs (48 to 52 atoms): 25 to 343 s each on 16 vCPUs (Intel Xeon).", "r²SCAN+rVV10 single point on a slab in our DFT code, with a search for lower electronic states, 2 runs (48 to 52 atoms): 90 to 110 s each on 16 vCPUs (AMD EPYC, Intel Xeon).", "optB88-vdW single point on a slab in our DFT code, with a search for lower electronic states, 2 runs (48 to 52 atoms): 39 to 50 s each on 16 vCPUs (AMD EPYC).", "RPBE single point on a slab in our DFT code, with a search for lower electronic states, 2 runs (48 to 52 atoms): 24 to 38 s each on 16 vCPUs (AMD EPYC, Intel Xeon).", "searches for saddles and their ends with a learned potential, and not DFT (52 atoms): 23 s on one shared H100.", "rev-vdW-DF2 force constants of an adsorbate by finite differences in our DFT code (52 atoms): 440 s on 16 vCPUs (Intel Xeon)."]}